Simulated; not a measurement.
{"formula": "Sr3Ti2O7", "space_group": "I4/mmm", "property": "point defect", "of": {"defect": "La on Sr's site", "site": ["Sr", "4e", 0, 0, 0.1843]}, "method": {"name": "HSE06 supercell at one k-point, with the atoms relaxed from where r²SCAN left them after a search in PBEsol, and corrected for its size, with r²SCAN's changes of energy in a larger supercell of 240 atoms", "program": "VASP 6.6.1, with our DFT code for the band gap and the permittivities, and pydefect 0.10.1 for the correction", "known_error": "Twenty donors' levels were 0.13 eV from measured ones on average, but the eight deeper than 0.1 eV were 0.3 off and the worst 1.2; those tests had no larger supercell and no relaxation in the hybrid."}, "notes": ["Only the nearest neighbours are listed, so longer bonds may be left out. An element's sites are numbered in the order in which the structure lists them.", "A shallow level's depth isn't the hybrid's own, since the model takes its mass and permittivity from the study in r²SCAN. In such a compound of Ti, HSE06's gap may be too wide as well as too narrow, and the levels' depths err with it.", "The remaining notes are on the crystal's structure and ground state.", "The gap in r²SCAN is typically 20 to 30% too narrow, by our tests."], "caution": "Some of these results are doubtful; see the notes after them.", "values": {"host_band_gap_eV": 3.46, "stable_charges": [1, 0], "transition_levels": [{"charges": "+1/0", "above_valence_band_eV": 3.46, "below_conduction_band_eV": 0.0, "kind": "shallow donor"}]}, "structure": {"cell": {"a": 3.902, "c": 20.343}, "sites": [["Sr", "2a", 0, 0, 0], ["Sr", "4e", 0, 0, 0.1843], ["Ti", "4e", 0, 0, 0.4024], ["O", "2b", 0, 0, 0.5], ["O", "4e", 0, 0, 0.3064], ["O", "8g", 0, 0.5, 0.0961]], "relaxed_in": "r²SCAN", "starting_structure": "a measured one from the Crystallography Open Database"}, "ground_state": {"method": "r²SCAN", "program": "our DFT code", "energy_above_hull_meV_per_atom": 0, "magnetic_order": "none"}, "notes_on_the_results": {"notes": ["Charges from +1 to −1 were calculated, in a supercell of 108 atoms whose images lie 11.7 Å apart. There, at one mean-value k-point, away from Γ, VASP relaxed 24 defect structures with PBEsol, and then, with r²SCAN, the best at each charge that the defect held. A relaxation stops, often at its first step in the second functional, once it is predicted to gain under 4 meV more in the first or 8 meV in the second, and that gain is counted. One that runs out of steps may have up to 50 meV left. The size correction (after Kumagai and Oba) uses a static permittivity of 28 to 183 by axis. Each of two sites of Sr had its own search through the charges. The numbers here are for the site Sr2, on which the defect costs least in r²SCAN, to within 0.05 eV, at a charge of +1.", "VASP then relaxed the perfect cell and two of the defect's structures in HSE06, on the same lattice. The perfect cell's atoms moved by up to 0.01 Å, which gained 0.03 eV, and the defect's structures were given the same moves beforehand. The valence-band top is the perfect cell's highest level, moved by r²SCAN's step from its k-point to the true top. The gap of 3.46 eV is HSE06's by our DFT code on r²SCAN's structure, plus the 0.02 eV by which relaxing widened it at the cell's k-point.", "With r²SCAN, VASP also relaxed the states that are stable or nearly so in a larger supercell, of 240 atoms whose images lie 15.3 Å apart, and corrected them likewise. That changed their energies by −0.01 eV at +1. HSE06 wasn't run in that cell, and its energies at those charges are given the same changes.", "As the Fermi level rises through the gap, the defect's charge goes from +1 to 0. (+1/0) is shallow: no deeper state of its electron was found, and a hydrogen-like model with a calculated band mass of 0.66 free-electron masses binds it by under 0.01 eV. No negative state was found to be stable in the gap.", "Counting from the valence-band top, the study from r²SCAN's energies, in HSE06's gap of 3.44 eV on r²SCAN's structure, has (+1/0) shallow, under 0.01 eV from the conduction-band bottom by a hydrogen-like model.", "At a charge of +1, it has 9 O at 2.42 to 2.67 Å, where Sr had 9 O at 2.50 to 2.77 Å.", "In HSE06 some of the charge is in a band at a charge of 0, so that state is left out.", "The defect's own relaxation in HSE06 gained 0.01 eV at +1.", "Where La has a partly filled d or f shell, its levels are less sure, since its starting structures and spins come from semilocal functionals, and a hybrid too can misplace such a shell. At a charge of −1 the extra electrons spread widely from each of the search's usual starting structures that settled in PBEsol, whose conduction band lies too low. So four distorted starting structures were relaxed again at a k-point where that band lies 0.58 eV higher. None gave a settled structure with those electrons localised in the gap. A DX centre isn't ruled out.", "The levels on the other site are only for information, and are from r²SCAN's energies in the first supercell, counted from HSE06's valence-band top. On Sr1 it costs 0.02 eV less in mid-gap, and has (+1/0) shallow, under 0.01 eV from the conduction-band bottom by a hydrogen-like model.", "These further numbers aren't settled. A state at a charge of 0 isn't counted, since some of the charge is in a band. If it is counted, then by HSE06's own states, at +1 and 0, (+1/0) lies 0.01 eV inside the conduction band. The energy of so spread an electron depends on the cell. At its one k-point, the perfect crystal's lowest empty level lies 0.17 eV above the conduction-band bottom, and the electron gains up to 0.09 eV by exchange with itself."]}, "run_times": {"this_property": ["Our DFT code, r²SCAN single point (12 atoms, 64 k-points): 7 s on 4 vCPUs (AMD EPYC).", "Our DFT code, HSE06 single point with band energies (12 atoms, 64 k-points, bands at 4 k-points): 12 min on 16 vCPUs (AMD EPYC).", "Our DFT code, r²SCAN single point with band energies (12 atoms, 144 k-points, bands at 4 k-points): 9 s on 4 vCPUs (AMD EPYC).", "Our DFT code, r²SCAN DFPT Γ-point phonons, permittivity and Born charges with their ground state (12 atoms, 100 k-points, further k-points of its own for the field's response): 16 s on 16 vCPUs (AMD EPYC).", "pydefect, finite-size charge corrections, 26 runs: 2 to 4 s each on 4 vCPUs, summing to 68 s.", "Its runs, timed or not, include those on the perfect crystal, and the semilocal search for the defect's structures."]}}